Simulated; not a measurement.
{"step": "SiHCl3* → SiCl3* + H*", "covered_by": "Si*, 18 in the cell, or 14.5 a nm²", "face": "tetragonal WSi₂(112)", "about": "Part of a network of reactions for the thermal atomic layer deposition of WSi2 on itself. The slab was cut from the crystal at rev-vdW-DF2's lattice (a = 3.226, c = 7.858 Å), and is 8.4 Å thick, with its lowest 57% of atoms held and Si outermost. In rev-vdW-DF2 it had the lowest surface energy of 19 endings of 9 low-index faces that aren't polar, each in its smallest cell, at chemical potentials midway between those of the film's equilibria with its two neighbouring solids. In rev-vdW-DF2's tests of this slab with Cl, CO and an adatom, a finer k-mesh than the energies' moved an energy of adsorption by up to 0.005 eV (0.3%), a wider cell (where the site was the same) by 0.04 eV (2.4%), and more held layers by 0.09 eV (5.5%), where the percentages are of those energies' mean size. Its outer atoms shift off their symmetric places, in patterns that lie within 0.02 eV a cell of one another. The film is taken to be this form of the crystal, though it may grow in another, or be amorphous.", "method": "Plane-wave PAW DFT in our DFT code. rev-vdW-DF2 made the structures and vibrations, from starts that learned potentials proposed, and r²SCAN+rVV10, optB88-vdW and RPBE are single points on those structures. optB88-vdW is close kin to rev-vdW-DF2, so their agreement shows little. RPBE has no dispersion, so it binds large fragments too weakly, to the slab and to each other. A star marks what is adsorbed. Energies are electronic, with no zero-point energy unless they say so. PET-MAD ran with D3 dispersion. The slab is W24Si60, with its lowest 48 atoms held, in a cell of 1.24 nm² by 30 Å, with a dipole correction. Its k-mesh is 2×2 shifted for structures and 3×3 for energies, which are extrapolated from a Gaussian smearing of 0.2 eV. Each energy had a search for lower electronic states. rev-vdW-DF2's also tested for a magnet, and the other methods have spin only where it found one. In a bond or a structure the slab's atoms are marked (s) and the layer's (l), and z is from the slab's highest atom under the layer alone. Atoms count as bonded within 1.22 times the sum of their covalent radii plus 0.1 Å, and hollows of different stacking aren't told apart. Wavenumbers are with the slab held still, so by the reduced mass the stretch of a bond to one of its atoms is too low, by up to about half where that atom is much the lighter. The layer is held still too, so the stretch of a heavy atom's bond to one of its light atoms can be several times too low. The layer serves as the surface. Its atoms stay near their places in the lowest arrangement found in which all touch the slab, and none of the slab's moves by over about 1.8 Å. Each energy is taken against that layer alone. Whatever the equation names is added to the whole layer. Whether such a layer would form, or last at a process's temperature, isn't tested here. Each reactant and product is at its lowest found, in a cell of its own with the whole layer. But SiHCl3* was sought by landing the free molecule, so a lower form may lie behind a barrier. A path may pass through such a form, and the values still count from the given one.", "the_layer_alone_in_rev-vdW-DF2": {"copies_by_their_bonds": {"Si to 1 Si": 7, "Si to 2 Si and 1 W": 6, "Si to 2 Si": 2, "Si to 1 Si and 1 W": 1, "Si to 3 Si and 1 W": 1, "Si to 3 Si": 1}, "contacts_of_bonding_length_between_copies": {"Si–Si": 27}, "it_rebuilds_the_face": "It moves atoms of the slab by up to about 1.4 Å."}, "search": "The learned potential PET-MAD began 18 scans and 40 guesses with the bonds half made, and refined the lowest. DFT tried 2 of its lowest paths, and a lower one may exist. Moves between sites are taken to be faster than the step.", "known_errors": ["Against 15 barriers of small molecules on Ru, Rh, Ir and NiAl, derived from measurements (three are those of functionals that match molecular beams, one of them RPBE), the mean absolute error was 0.41 eV (46% of the mean size) in rev-vdW-DF2, 0.50 (55%) in r²SCAN+rVV10, 0.35 (39%) in optB88-vdW and 0.16 (18%) in RPBE. On average rev-vdW-DF2 put the 7 from the gas 0.56 eV (77%) too low, the 5 splittings on the surface 0.29 eV (31%) too low and the 3 recombinations 0.28 eV (22%) too high. In rev-vdW-DF2, 29 differences between them of over 0.2 eV (0.87 on average) were 58% off, and 86% had the right sign. So rev-vdW-DF2 missed our pass mark (0.2 eV and 25%, with differences under 50% off and 85% right in sign). RPBE met it. Trends between faces are barely tested. No measured case had a halogen, a precursor or a large ligand, or was on Mo or a silicide.", "That check is of clean faces. Among spectators only two values were checked, water's binding among O on Ru and CO's barrier to burning among O on Rh (with 0.44 of a layer, against the measured 0.5), and the mean absolute error was 0.18 eV (20% of the mean size) in rev-vdW-DF2, 0.33 (37%) in r²SCAN+rVV10, 0.18 (21%) in optB88-vdW and 0.27 (30%) in RPBE. These are too few for a pass.", "A lower arrangement may exist. A fragment that is no step's reactant has seldom had such a start.", "Of 161 random states and tops on covered faces, a search twice as long from another seed found one lower by over 0.1 eV for 29 (18%), by 1.12 eV at most, and only a higher one for 25. It found one for 1 of the 2 that had none.", "In 14 random cases with no spin in the narrower cells, VASP's r²SCAN+rVV10 gave the saddles' heights over their two ends within 0.008 eV of this program's on average (1.0% of their mean size), and 0.04 eV at worst."], "outcome": "The top is a saddle that was converged on DFT's forces, with a negative curvature along its mode. DFT relaxations from its two sides gave the structures before and after it. Those could stop at 0.05 eV/Å, so either may be a shelf and no true minimum.", "top_above_the_reactants_eV": {"covered": {"rev-vdW-DF2": 0.46, "r²SCAN+rVV10": 0.46, "optB88-vdW": 0.46, "RPBE": 0.61, "range": "0.15 eV, 30% of their mean size (0.00 eV without RPBE)"}, "clean": {"rev-vdW-DF2": 0.46, "r²SCAN+rVV10": 0.52, "optB88-vdW": 0.51, "RPBE": 0.64}}, "top_above_the_free_molecule_eV": {"covered": {"rev-vdW-DF2": 0.04, "r²SCAN+rVV10": 0.03, "optB88-vdW": -0.06, "RPBE": 0.83, "range": "0.89 eV, 371% of their mean size (0.10 eV without RPBE)", "signs": "differ"}, "clean": {"rev-vdW-DF2": 0.06, "r²SCAN+rVV10": 0.11, "optB88-vdW": 0.01, "RPBE": 0.86}}, "top_above_the_products_eV": {"covered": {"rev-vdW-DF2": 1.99, "r²SCAN+rVV10": 2.08, "optB88-vdW": 2.4, "RPBE": 2.03, "range": "0.41 eV, 19% of their mean size (0.41 eV without RPBE)"}, "clean": {"rev-vdW-DF2": 1.76, "r²SCAN+rVV10": 1.99, "optB88-vdW": 1.79, "RPBE": 1.9}}, "reaction_energy_eV": {"covered": {"rev-vdW-DF2": -1.53, "r²SCAN+rVV10": -1.62, "optB88-vdW": -1.94, "RPBE": -1.42, "range": "0.52 eV, 32% of their mean size (0.41 eV without RPBE)", "signs": "agree"}, "clean": {"rev-vdW-DF2": -1.3, "r²SCAN+rVV10": -1.46, "optB88-vdW": -1.28, "RPBE": -1.26}}, "rise_of_the_top_from_the_clean_face_eV": {"rev-vdW-DF2": -0.02, "r²SCAN+rVV10": -0.08, "optB88-vdW": -0.07, "RPBE": -0.04, "range": "0.06 eV, of values near zero (0.06 eV without RPBE)", "signs": "too near zero to tell"}, "rates": {"about": "By transition-state theory, at kT/h over the highest in free energy of the top and the two sides, with no tunnelling, diffusion or count of equivalent paths. Where two fragments meet, a constant is per site, and is to be multiplied by both coverages. The adsorbate's atoms vibrate harmonically on a rigid slab, with imaginary modes and those under 50 cm⁻¹ raised to that, which understates the entropy of what is loosely bound. They leave out the layer's own vibrations and the entropy of its arrangements.", "°C": [200, 300, 400], "forward": {"rev-vdW-DF2_zero_point_change_to_the_top_eV": -0.05, "rev-vdW-DF2_prefactor_over_the_top_at_300_°C_per_s": "8.9e+11", "log10_rate_constant_per_s": {"rev-vdW-DF2": [7.6, 8.4, 8.9], "r²SCAN+rVV10": [7.6, 8.4, 8.9], "optB88-vdW": [7.6, 8.4, 9.0], "RPBE": [6.0, 7.1, 7.8], "range": [1.6, 1.3, 1.2], "range_without_RPBE": [0.0, 0.0, 0.1]}}, "backward": {"rev-vdW-DF2_zero_point_change_to_the_top_eV": -0.03, "rev-vdW-DF2_prefactor_over_the_top_at_300_°C_per_s": "5.4e+12", "log10_rate_constant_per_s": {"rev-vdW-DF2": [-8.2, -4.5, -1.9], "r²SCAN+rVV10": [-9.2, -5.3, -2.6], "optB88-vdW": [-12.5, -8.1, -5.0], "RPBE": [-8.6, -4.8, -2.2], "range": [4.3, 3.6, 3.1], "range_without_RPBE": [4.3, 3.6, 3.1]}}, "from_the_gas": {"about": "Of an ideal gas that is trapped at every collision, and then either leaves or takes this step, on 15 sites a nm².", "collisions_per_site_and_s_at_10_Pa": [6900.0, 6300.0, 5800.0], "log10_chance_per_collision": {"rev-vdW-DF2": [-4.4, -4.2, -4.0], "r²SCAN+rVV10": [-4.3, -4.1, -3.9], "optB88-vdW": [-3.4, -3.3, -3.3], "RPBE": [-12.8, -11.2, -10.0], "range": [9.4, 7.9, 6.7], "range_without_RPBE": [1.0, 0.9, 0.7]}}}, "in_rev-vdW-DF2": {"apart": {"SiHCl3*": "no bond to the slab", "SiCl3*": "Si to 1 Si", "H*": "H to 1 Si"}, "along_the_path": {"before": {"eV_against_the_top_on_the_structures_mesh": -0.4, "parting_Si2–H3_Å": 1.48, "bonded": "no bond to the slab"}, "top": {"eV_against_the_top_on_the_structures_mesh": 0.0, "parting_Si2–H3_Å": 1.53, "bonded": "Si to 1 Si"}, "after": {"eV_against_the_top_on_the_structures_mesh": -0.97, "parting_Si2–H3_Å": 2.42, "bonded": "Si to 1 Si; H to 1 Si"}}, "at_the_top": {"bonds_to_the_slab_Å": {"Si2–Si(l)": [2.78]}, "own_bonds_Å": {"Cl1–Si2": 2.1, "Si2–H3": 1.53, "Si2–Cl4": 2.08, "Si2–Cl5": 2.08}, "bader_charge_e": -0.23, "bader_charges_e": {"Cl1": -0.73, "Si2": 2.57, "H3": -0.6, "Cl4": -0.73, "Cl5": -0.74}, "work_function_eV": {"the_layer_alone": 4.77, "with_it": 5.34}, "wavenumbers_cm-1": "121i 14 21 27 66 101 150 172 222 390 472 477 582 812 1716", "structure_Å": "Cl1 0.00 0.00 5.73; Si2 1.47 -0.61 4.36; H3 0.63 -0.32 3.12; Cl4 1.93 -2.50 5.09; Cl5 2.97 0.81 4.66; Si(l) 2.78 -1.51 2.08"}}, "notes": ["SiHCl3* is taken as it lands from the gas, with no full bond from its Si to the slab. A form with one may be much lower, and may be the one in which it lands on another face.", "In RPBE the reactant lies above the free molecule at this structure, so barriers and rates from that state mean little there."], "doubts": ["Some of these results are doubtful; see the notes after them."], "notes_on_the_results": {"doubts": ["In rev-vdW-DF2 3 of 5 starts of SiHCl3* didn't stay as they were. The lowest of those moved an atom of the surface by 1.8 Å, 0.11 eV above the given state.", "SiCl3* moves distant atoms of the slab or the layer by up to 0.58 Å, so its energy may include a change of the face itself.", "H* moves an atom of the slab or the layer by 1.5 Å, so it doesn't simply lie on the face as that was cut."]}, "run_times": ["a search for a fragment's layers with the learned potential PET-MAD (113 atoms): 3,032 s on 16 vCPUs (AMD EPYC).", "anneals by molecular dynamics, and relaxations with a learned potential, and not DFT (102 atoms): 103 s on one shared H100.", "relaxations with a learned potential, and not DFT (102 atoms): 2 s on one shared H100.", "rev-vdW-DF2 relaxation of a slab in our DFT code, 5 runs (102 atoms): 54 to 248 s each on 16 vCPUs (AMD EPYC, Intel Xeon).", "rev-vdW-DF2 single point on a slab in our DFT code, with a search for lower electronic states, 4 runs (102 to 107 atoms): 35 to 361 s each on 16 vCPUs (AMD EPYC, Intel Xeon).", "a search for a fragment's poses with the learned potential PET-MAD (107 atoms): 672 s on 16 vCPUs (AMD EPYC).", "a search for a step's saddles with the learned potential PET-MAD (107 atoms): 1,541 s on 16 vCPUs (Intel Xeon).", "rev-vdW-DF2 search for a saddle and its ends in our DFT code, with the learned potential PET-MAD choosing the steps (107 atoms): 608 s on 16 vCPUs (AMD EPYC).", "r²SCAN+rVV10 single point on a slab in our DFT code, with a search for lower electronic states, 2 runs (102 to 107 atoms): 143 to 349 s each on 16 vCPUs (AMD EPYC, Intel Xeon).", "optB88-vdW single point on a slab in our DFT code, with a search for lower electronic states, 2 runs (102 to 107 atoms): 52 to 178 s each on 16 vCPUs (AMD EPYC, Intel Xeon).", "RPBE single point on a slab in our DFT code, with a search for lower electronic states, 2 runs (102 to 107 atoms): 34 to 52 s each on 16 vCPUs (AMD EPYC).", "rev-vdW-DF2 force constants of an adsorbate by finite differences in our DFT code (107 atoms): 446 s on 16 vCPUs (AMD EPYC)."]}